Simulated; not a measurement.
{"formula": "SrFe2I8", "space_group": "C2/m", "property": "relaxed structure and formation energy", "method": {"name": "r²SCAN+U+rVV10 (U = 2.5 eV on Fe)", "program": "our DFT code", "known_error": "On oxides and halides with a U in our tests, it missed measured formation enthalpies by 0.03 eV per atom and volumes by 2% on average. Its competing phases and elements may have used any of our builds. Put on one zero, their energies agreed within 0.13 meV per atom in nine of ten, but about one magnetic run in fifty ended in another state."}, "notes": ["A learned potential took the relaxation's first steps, and DFT finished it. No distortion of lower symmetry was looked for, except any that an order of spins or orbitals brings, so the crystal may be unstable against one.", "The values with spin–orbit coupling rest on a further run, with no atom moved and the spins started along c. All the others leave it out. In our tests on six compounds, our DFT code and VASP differed by 0.01 eV per atom on average in the coupling's effect on the formation energy.", "The hull is built from a list of measured and predicted phases of these elements, in the same method. Most of those were relaxed by a learned potential and then loosely by DFT, which in a few left the potential's cell as it was.", "The energies of the metals with a U, and of O₂, F₂ and Cl₂, each have a shift that is fitted to measured formation enthalpies.", "A label such as I1 counts that element's sites, in the structure's order.", "Its gap is called direct or indirect in the zone of the magnetic cell, which is twice as large as the crystal's primitive cell and folds its bands.", "In our tests on five chlorides and bromides, the gap in r²SCAN with a U was up to 1.5 eV too narrow.", "r²SCAN+U+rVV10 can choose the wrong magnetic order, or give one to a crystal that really has none."], "caution": "Some of these results are doubtful; see the notes after them.", "structure": {"cell": {"a": 15.408, "b": 8.549, "c": 7.165, "beta": 94.79}, "sites": [["Sr", "2a", 0, 0, 0], ["Fe", "4i", 0.178, 0, 0.6293], ["I", "4i", 0.1817, 0, 0.2709], ["I", "4i", 0.3329, 0, 0.7695], ["I", "8j", 0.0938, 0.2444, 0.7308]], "relaxed_in": "r²SCAN+U+rVV10 (U = 2.5 eV on Fe)", "before_relaxation": {"source": "a calculated one from the Alexandria database", "space_group": "C2/m", "cell": {"a": 14.019, "b": 11.547, "c": 7.269, "beta": 98.01}, "sites": [["Sr", "2a", 0, 0, 0], ["Fe", "4i", 0.2002, 0, 0.6559], ["I", "4i", 0.2028, 0, 0.3018], ["I", "4i", 0.3722, 0, 0.8048], ["I", "8j", 0.1121, 0.1824, 0.7533]]}}, "values": {"formation_energy_eV_per_atom": -0.676, "energy_above_hull_meV_per_atom": 89, "band_gap_eV": 1.38, "gap_is_direct": false, "least_direct_gap_eV": 1.44, "density_g_per_cm3": 4.29, "volume_Å3_per_atom": 42.75, "magnetic_order": "antiferromagnetic", "kind_of_order_is_decided_in_this_method": true, "net_moment_μB_per_formula_unit": 0.0, "formation_energy_with_spin_orbit_eV_per_atom": -0.666, "band_gap_with_spin_orbit_eV": 1.29, "dimensions_of_bonding": 1, "is_polar": false, "nearest_neighbours_Å": {"Fe–I": 2.51, "Sr–I": 3.26}, "neighbours": {"Sr": "6 I (4 at 3.26 and 2 at 3.27 Å) [SrI₆ octahedron, angles 80 to 100°]", "Fe": "4 I (1 at 2.51, 1 at 2.57 and 2 at 2.59 Å) [FeI₄ tetrahedron]", "I1": "1 Fe at 2.57 Å and 1 Sr at 3.27 Å", "I2": "1 Fe at 2.51 Å", "I3": "1 Fe at 2.59 Å and 1 Sr at 3.26 Å"}, "shortest_distances_of_other_pairs_Å": {"Sr–Fe": 3.97}, "lowest_mixture_of_other_formulas": [{"formula": "FeI2", "space_group": "C2/m", "share_of_atoms": 0.545, "formation_energy_eV_per_atom": -0.431, "structure_is_from": "the Materials Project"}, {"formula": "SrI2", "space_group": "Pnma", "share_of_atoms": 0.273, "formation_energy_eV_per_atom": -1.944, "structure_is_from": "the Materials Project"}, {"formula": "I2", "share_of_atoms": 0.182}], "energy_above_that_mixture_meV_per_atom": 89}, "notes_on_the_results": {"notes": ["The crystal's relaxation moved far from the starting structure.", "Through its 6 I, Sr shares edges with 2 Fe, and corners with 2 Fe. Through its 4 I, Fe shares an edge with 1 Sr, and a corner with 1 Sr.", "The strongest bonds, judged by their lengths, form chains, and the shortest contact between those is I–I at 4.09 Å.", "The formation energy is relative to fcc Sr (ferromagnetic in r²SCAN+rVV10, unlike the real metal; the moments lower that metal by about 8 meV per Sr atom), Fe's fitted energy and solid I₂.", "Another structure of this formula, one from Alexandria in space group C2/m too, is level with the crystal, and has nearly the same volume.", "Occupations of the d shells' natural orbitals, out of 1 for each spin, with U = 2.5 eV on Fe: Fe, majority 1.00 × 5 and minority 0.34, 0.32, 0.27, 0.13, 0.10."]}, "run_times": {"relaxation_and_ground_state": ["The learned potential PET-OMat, first guess at the structure, which DFT may not use (11 atoms): 8 s on 4 vCPUs (AMD EPYC).", "Our DFT code, r²SCAN+U+rVV10 single point, 8 runs (11 atoms): from 19 s (24 k-points, light settings) to 42 s (24 k-points, spin-polarised) on 4 vCPUs (Intel Xeon), summing to 4.0 min.", "Our DFT code, r²SCAN+U+rVV10 single point, 18 runs (spin-polarised, light settings): from 6 s (22 atoms, 15 k-points) to 36 s (22 atoms, 30 k-points) on 16 vCPUs, summing to 5.3 min.", "Our DFT code, r²SCAN+U+rVV10 relaxation, 5 runs (spin-polarised): from 11 s (11 atoms, 90 k-points, 2 steps) to 47 s (11 atoms, 96 k-points, 2 steps) on 16 vCPUs, summing to 2.3 min.", "Our DFT code, r²SCAN+U+rVV10 single point with band energies, 3 runs (22 atoms, spin-polarised): from 43 s (48 k-points, bands at 46 k-points) to 1.8 min (48 k-points, bands at 35 k-points) on 16 vCPUs, summing to 3.6 min.", "Our DFT code, r²SCAN+U+rVV10+SOC single point with band energies (22 atoms, 8 k-points, bands at 11 k-points): 36 s on 16 vCPUs (AMD EPYC).", "Together these used 3.4 vCPU-hours."]}}